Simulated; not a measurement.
{"fragment": "cyclo[CH2CH2CH2CHCH]", "formula": "C5H8", "face": "Ti₅Si₃(0001)", "about": "Part of a network of reactions for the thermal atomic layer deposition of Ti5Si3 on itself. The slab was cut from the crystal at rev-vdW-DF2's lattice (a = 7.444, c = 5.105 Å), and is 7.7 Å thick, with its lowest 53% of atoms held and Si and Ti outermost. In rev-vdW-DF2 it had the lowest surface energy of 13 endings of 3 low-index faces that aren't polar, each in its smallest cell, at chemical potentials midway between those of the film's equilibria with its two neighbouring solids. It's a magnet in rev-vdW-DF2, with up to 0.3 μB on an atom, and the learned potentials that proposed its structures take no spin. In rev-vdW-DF2's tests of this slab with Cl, CO and an adatom, a finer k-mesh than the energies' moved an energy of adsorption by up to 0.005 eV (0.2%), and more held layers by 0.08 eV (3.8%), where the percentages are of those energies' mean size. The moments lie in the slab's held underside, and the calculated crystal has none. They vary by a few μB a cell with the method and the k-mesh, at little cost in energy. r²SCAN+rVV10 would make the clean slab a stronger magnet, and 10 meV an atom lower than without spin, but that state isn't used.", "method": "Plane-wave PAW DFT. rev-vdW-DF2 made the structures and vibrations, from starts that learned potentials proposed, and r²SCAN+rVV10, optB88-vdW and RPBE are single points on those structures. optB88-vdW is close kin to rev-vdW-DF2, so their agreement shows little, and RPBE has no dispersion, so it binds large fragments too weakly. A star marks what is adsorbed. Each fragment is alone in its cell on a clean face, where a film that grows is crowded and rough. Energies are electronic, with no zero-point energy unless they say so. The slab is Ti54Si36, with its lowest 48 atoms held, in a cell of 1.44 nm² by 25 Å, with a dipole correction. Its k-mesh is 2×2 shifted for structures and 3×3 shifted for energies, which are extrapolated from a Gaussian smearing of 0.2 eV. Each energy had a search for lower electronic states. rev-vdW-DF2's also tested for a magnet, and the other methods have spin only where it found one. Free molecules and solids were relaxed in rev-vdW-DF2 too, in cells and meshes of their own, and each method has one cutoff for them and the slab. Atoms count as bonded within 1.22 times the sum of their covalent radii plus 0.1 Å, and hollows of different stacking aren't told apart. Wavenumbers are with the slab held still, so by the reduced mass the stretch of a bond to one of its atoms is too low, by up to about half where that atom is much the lighter.", "search": "The learned potential PET-MAD relaxed 112 starts, which were made by docking it at random sites. It then tried 96 changes to the lowest. Another learned potential relaxed 144 more starts. DFT relaxed 5 of the proposed structures.", "known_errors": ["Against 9 binding energies of H, O and small molecules on Ru, Rh and Ir, derived from measurements, the mean absolute error was 0.33 eV (29% of the mean size) in rev-vdW-DF2, 0.49 (43%) in r²SCAN+rVV10, 0.33 (29%) in optB88-vdW and 0.29 (25%) in RPBE. In rev-vdW-DF2, all of them were too strong. RPBE's error is mostly that of NH₃ and two alkanes, which it binds too weakly or not at all. In rev-vdW-DF2, 7 differences between them of over 0.2 eV (0.61 on average) were 25% off, and 100% had the right sign. So rev-vdW-DF2 missed our pass mark (0.2 eV and 25%, with differences under 50% off and 85% right in sign). Trends between faces are barely tested. No measured case had a halogen, a precursor or a large ligand, or was on Mo or a compound.", "A random 75 early fragments were searched again, about three times as hard and from another seed. In rev-vdW-DF2 that found a state over 0.1 eV lower (3% of a mean formation energy) in 6 of them, by at most 0.8 eV. The larger ones among them had had about 50 to 65 starts on PET-MAD, where later ones have 112."], "first_starts_that_became_something_else_on_PET-MAD": {"cyclo[CCH2CH2CH2CH]* + H*": 5, "cyclo[CH2CH2CHCHCH]* + H*": 5}, "adsorption_energy_eV": {"reaction": "cyclo[CH2CH2CH2CHCH](g) → cyclo[CH2CH2CH2CHCH]*", "rev-vdW-DF2": -1.99, "r²SCAN+rVV10": -2.15, "optB88-vdW": -1.94, "RPBE": -0.69, "range": "1.46 eV, 86% of their mean size (0.21 eV without RPBE)", "signs": "agree"}, "formation_energy_eV": {"reaction": "5 CH4(g) → cyclo[CH2CH2CH2CHCH]* + 6 H2(g)", "rev-vdW-DF2": 2.82, "r²SCAN+rVV10": 3.27, "optB88-vdW": 2.87, "RPBE": 4.68, "range": "1.86 eV, 55% of their mean size (0.45 eV without RPBE)", "signs": "agree"}, "desorption": {"about": "Whole, by detailed balance with an ideal gas, assuming that every collision sticks with no barrier, on 15 sites a nm². It may react sooner. The adsorbate's atoms vibrate harmonically on a rigid slab, with imaginary modes and those under 50 cm⁻¹ raised to that, which understates the entropy of what is loosely bound.", "°C": [200, 300, 400], "rev-vdW-DF2_zero_point_change_on_adsorbing_eV": -0.04, "free_energy_of_adsorption_at_10_Pa_eV": {"rev-vdW-DF2": [-0.67, -0.39, -0.11], "r²SCAN+rVV10": [-0.83, -0.55, -0.27], "optB88-vdW": [-0.61, -0.33, -0.05], "RPBE": [0.63, 0.91, 1.19]}, "log10_rate_constant_per_s": {"rev-vdW-DF2": [-3.1, 0.5, 3.1], "r²SCAN+rVV10": [-4.8, -0.9, 1.9], "optB88-vdW": [-2.5, 1.0, 3.5], "RPBE": [10.7, 12.0, 12.8], "range": [15.5, 12.9, 10.9], "range_without_RPBE": [2.3, 1.9, 1.6]}}, "in_rev-vdW-DF2": {"bonded": "C to 3 Ti; H to 1 Ti (×2); C to 1 Ti (×2)", "bonds_to_the_slab_Å": {"C1–Ti(s)": [2.36, 2.39, 2.42], "H2–Ti(s)": [2.03], "C3–Ti(s)": [2.11], "C11–Ti(s)": [2.48], "H12–Ti(s)": [2.01]}, "own_bonds_Å": {"C1–H2": 1.14, "C1–C3": 1.5, "C3–C5": 1.52, "C5–C8": 1.53, "C1–C11": 1.56, "C8–C11": 1.54}, "bader_charge_e": -0.88, "bader_charges_e": {"C1": -0.49, "C3": -0.3, "C5": 0.06, "C8": 0.04, "C11": -0.04}, "work_function_eV": {"clean": 4.54, "with_it": 4.18}, "d_band_centre_of_the_bonded_atoms_when_clean_eV": 0.95, "moment_of_the_cell_μB": {"clean": 2.07, "with_it": 3.13}, "largest_move_of_a_slab_atom_Å": 0.22, "wavenumbers_cm-1": "89 100 143 167 205 279 330 423 585 604 736 786 827 850 889 909 981 1004 1047 1089 1105 1154 1186 1215 1253 1269 1291 1295 1431 1443 1512 2464 2577 2896 2948 2956 2959 2964 2997", "poses_and_their_eV_above_it_on_the_structures_mesh": [["C to 3 Ti; H to 1 Ti (×2); C to 1 Ti (×2)", 0.0], ["C to 1 Ti (×3); C to 3 Ti; H to 1 Ti (×3)", 0.02], ["C to 1 Ti (×2); C to 3 Ti; H to 1 Ti (×2)", 0.02], ["C to 2 Ti (×2); C to 1 Ti (×2); H to 1 Ti (×2)", 0.12], ["C to 3 Ti; C to 1 Si and 1 Ti; H to 1 Ti (×2); C to 1 Ti", 0.16]], "structure_Å": "C1 0.00 0.00 1.52; H2 -0.96 0.58 1.75; C3 1.21 0.72 2.06; H4 1.06 1.79 2.26; C5 1.84 -0.07 3.20; H6 2.94 -0.04 3.19; H7 1.52 0.37 4.17; C8 1.29 -1.49 3.06; H9 1.98 -2.12 2.47; H10 1.16 -1.99 4.03; C11 -0.04 -1.34 2.31; H12 -0.28 -2.31 1.76; H13 -0.90 -1.29 3.00; Ti(s) 0.01 -1.72 -0.14; Ti(s) -1.48 0.85 -0.19; Ti(s) 1.57 0.87 -0.01"}, "doubts": ["Some of these results are doubtful; see the notes after them."], "notes_on_the_results": {"doubts": ["It has no spin in r²SCAN+rVV10, which would make the slab a stronger magnet. Its energy includes rev-vdW-DF2's change with spin less the clean slab's, of -0.02 eV.", "It had the program's warning on its electronic state: unconfirmed state."]}, "run_times": ["a search for a fragment's poses with the learned potential PET-MAD (103 atoms): 1,236 s on 16 vCPUs (Intel Xeon).", "relaxations with a learned potential, and not DFT (103 atoms): 27 s on one shared H100.", "rev-vdW-DF2 relaxation of a slab, 6 runs (90 to 103 atoms): 360 to 1,198 s each on 16 vCPUs (AMD EPYC, Intel Xeon).", "rev-vdW-DF2 single point on a slab, with a search for lower electronic states, 4 runs (90 to 103 atoms): 38 to 9,352 s each on 16 vCPUs (AMD EPYC, Intel Xeon).", "r²SCAN+rVV10 single point on a slab, with a search for lower electronic states, 2 runs (90 to 103 atoms): 225 to 334 s each on 16 vCPUs (AMD EPYC, Intel Xeon).", "optB88-vdW single point on a slab, with a search for lower electronic states (90 atoms): 889 s on 16 vCPUs (AMD EPYC).", "RPBE single point on a slab, with a search for lower electronic states (90 atoms): 1,175 s on 16 vCPUs (AMD EPYC).", "rev-vdW-DF2 single point on a slab, with a search for lower electronic states, 2 runs (103 atoms): 1,666 to 1,725 s each on 32 vCPUs (AMD EPYC, Intel Xeon).", "rev-vdW-DF2 force constants of an adsorbate by finite differences in the DFT code, 3 runs (103 atoms): 1,607 to 2,046 s each on 16 vCPUs (AMD EPYC, Intel Xeon).", "optB88-vdW single point on a slab, with a search for lower electronic states (103 atoms): 402 s on 32 vCPUs (AMD EPYC).", "RPBE single point on a slab, with a search for lower electronic states (103 atoms): 500 s on 32 vCPUs (AMD EPYC)."]}